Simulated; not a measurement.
{"formula": "LaNi2In", "space_group": "Pmma", "property": "phonon-limited electrical resistivity", "method": {"name": "Harmonic phonons and their coupling to the electrons by linear response in r²SCAN, without spin–orbit coupling, and then the Boltzmann equation, whose result our own script scales to the converged plasma energy", "program": "dft", "known_error": "In our tests it gave 0.35 to 1.6 times the measured resistivities of 37 compounds, and typically 0.85 times."}, "notes": ["The mesh of phonons stands for a supercell 12 Å wide. The electrons' smearing of 0.4 eV, with which the phonons were calculated, can hide a weak charge-density wave. For the sums over the Fermi surface, the phonons and their coupling were interpolated onto a much denser mesh.", "The resistivity that is given without an axis is the inverse of the conductivity's mean over directions, the mean free path is a mean too, and the plasma energy a root mean square.", "In our tests on 20 superconductors, λ in r²SCAN was typically 1.5 times the value inferred from experiment."], "structure": {"cell": {"a": 5.264, "b": 4.108, "c": 7.152}, "sites": [["La", "2e", 0.25, 0, 0.2716], ["Ni", "2b", 0, 0.5, 0], ["Ni", "2e", 0.25, 0, 0.8941], ["In", "2f", 0.25, 0.5, 0.6642]], "relaxed_in": "r²SCAN", "starting_structure": "a calculated one from the Materials Project"}, "values": {"resistivity_300K_microohm_cm": 33, "resistivity_by_axis_300K_microohm_cm": {"a": 30, "b": 29, "c": 44}, "resistivity_rise_300K_percent_per_K": 0.35, "resistivity_77K_microohm_cm": 6.7, "resistivity_of_8nm_wire_along_best_of_three_axes_300K_microohm_cm": 45, "current_weighted_mean_free_path_300K_nm": 6.0, "drude_lifetime_300K_fs": 11, "electronic_thermal_conductivity_by_wiedemann_franz_300K_W_per_m_K": 22, "plasma_energy_eV": 3.6, "plasma_energy_by_axis_eV": {"a": 3.7, "b": 3.8, "c": 3.3}, "root_mean_square_fermi_speed_1e6_m_per_s": 0.44, "states_of_both_spins_at_fermi_level_per_eV_per_atom": 0.5, "electron_phonon_coupling_lambda": 0.39, "transport_electron_phonon_coupling": 0.37, "phonon_energy_below_which_half_of_the_transport_coupling_lies_meV": 11, "phonon_energy_below_which_half_of_the_resistivity_at_77K_lies_meV": 9.5}, "ground_state": {"method": "r²SCAN", "program": "dft", "energy_above_hull_meV_per_atom": 4, "magnetic_order": "none"}, "notes_on_the_results": {"notes": ["In μΩ cm, the resistivity is 1207 times the transport coupling, λ_tr, over the square of the plasma energy in eV, times 0.98 for how fully 300 K excites the phonons, and times 0.99 for the rest: the current favours the states that scatter least, and the bands change within kT of the Fermi level. The rise with temperature and the value at 77 K are by Ziman's formula, which at 77 K lay 10 to 80% above the full Boltzmann equation in our tests.", "The wire is a square one along b, the best of three directions at right angles, whose walls scatter every electron diffusely. Wires in other directions may differ: in our two tests on cubic metals, they gave up to 7% more in NiAl, and about twice as much in ReO₃.", "The mean free path isn't scaled to the converged plasma energy, and its convergence with the mesh for the Fermi surface wasn't checked. With an eighth of the points on the mesh for the Fermi surface, the resistivity comes out within 1%, and changes by up to 3% along single directions, and the wire's differs by 1%. The full mesh's density of states is within 3% of the converged one. The phonons' own mesh wasn't refined. At q = (0, 0, 0.5), q = (0, 0.5, 0), q = (0, 0.5, 0.5), q = (0.5, 0, 0.5), q = (0.5, 0.5, 0) and q = (0.5, 0.5, 0.5) in the reciprocal axes of the cell that is given, where a distortion would double the primitive cell, the phonons are merely interpolated, so an instability there could be missed."]}, "run_times": {"this_property": ["r²SCAN single point, 2 runs (8 atoms): 16 s (72 k-points) and 32 s (560 k-points) on 4 vCPUs (AMD EPYC).", "r²SCAN relaxation (8 atoms, 240 k-points, 2 steps): 9 s on 16 vCPUs (AMD EPYC).", "r²SCAN DFPT electron–phonon coupling with its ground state, Boltzmann resistivity and Eliashberg equations (8 atoms, 324 k-points, 12-point q-mesh, 6,144-point fine k- and q-mesh): 77 min on 60 vCPUs (Intel Xeon).", "Together these used 77 vCPU-hours."]}}